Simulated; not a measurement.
{"formula": "MnSiON", "space_group": "Pca2_1", "property": "surface energy and work function", "of": {"face": "(0 1 1)", "terminations": ["Mn, with MnN at 0.83 Å beneath it as cut", "SiO, with N at 0.34 Å beneath it as cut"]}, "method": {"name": "r²SCAN on a slab", "program": "dft"}, "notes": ["The cut isn't flat, but goes round some atoms.", "The slab's two sides differ, so its energy and stress are their means, and any pair of numbers is in the order of the terminations.", "The slab is bare and stoichiometric. A learned potential (PET-OMat) chose its cut and starting positions, from which r²SCAN relaxed it, with its middle held.", "The remaining notes are on the crystal's structure and ground state.", "r²SCAN can give a metal moments that are too large, or that the real one lacks, and can choose the wrong order."], "caution": "Some of these results are doubtful; see the notes after them.", "structure": {"cell": {"a": 6.37, "b": 6.754, "c": 4.165}, "sites": [["Mn", "4a", 0.109, 0.1138, 0], ["Si", "4a", 0.0922, 0.6476, 0.0721], ["O", "4a", 0.0731, 0.4306, 0.876], ["N", "4a", 0.0645, 0.1445, 0.4826]], "relaxed_in": "r²SCAN", "starting_structure": "a calculated one from the Open Quantum Materials Database", "slab": {"atoms": 128, "thickness_A": 14.2, "surface_cell": {"a": 6.37, "b": 15.87, "gamma": 90.0}}}, "values": {"mean_surface_energy_J_per_m2": null, "work_function_eV": null}, "ground_state": {"method": "r²SCAN", "program": "dft", "energy_above_hull_meV_per_atom": 548, "magnetic_order": "antiferromagnetic"}, "notes_on_the_results": {"notes": ["More than 3.5 Å below the face, neighbouring atoms move 1.4 Å against each other as the slab relaxes, so it may no longer be a piece of this crystal. The relaxed slab lies lower in energy than the crystal. So its figures are unreliable, and none is given as a value.", "The cut breaks 11.9 Mn–N (2.04 to 2.18 Å), 5.9 Mn–Si (2.72 Å), 4.0 Mn–Mn (2.75 Å), 4.0 Mn–O (2.21 Å) and 4.0 Si–O (1.68 to 1.73 Å) bonds per nm², for the two new faces together.", "The remaining notes are on the crystal's structure and ground state.", "Started from a learned potential's guess instead, DFT relaxes the crystal into another form, with space group Pca2_1 and 13.12 Å³ per atom, which is 50 meV per atom lower, and which the energy above the hull doesn't count.", "The ground state's bands, in r²SCAN, touch or overlap only slightly, and that functional can close a real gap."], "on_the_method": {"known_error": "None applies, since it gives no value."}}, "run_times": {"this_property": ["The learned potential PET-OMat, first guess at the structure, which DFT may not use (32 atoms): 12 s on 4 vCPUs (Intel Xeon).", "The learned potential PET-OMat, screening and relaxations of candidate slabs, 5 runs: from 8 s (at most 96 atoms) to 11 min (at most 186 atoms, 6 faces) on 16 vCPUs, summing to 26 min.", "r²SCAN relaxation in a fixed cell, 4 runs (spin-polarised, cell with vacuum): from 4.0 min (64 atoms, 27 k-points, 11 steps) to 32 min (128 atoms, 18 k-points, 20 steps) on 16 vCPUs, summing to 64 min.", "r²SCAN single point, 7 runs (spin-polarised): from 70 s (32 atoms, 576 k-points) to 11 min (128 atoms, 36 k-points, cell with vacuum) on 16 vCPUs, summing to 31 min.", "Together these used 32 vCPU-hours.", "These runs were for 4 cuts of its faces together."]}}